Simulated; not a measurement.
{"formula": "TiVCP", "space_group": "P-3m1", "property": "electric field gradients and quadrupole couplings", "method": {"name": "r²SCAN", "program": "dft", "known_error": "In our tests on 74 crystals, 83 quadrupole couplings of various elements lay typically 10% from the measured ones, and within 25% four times in five, though small ones can be far off."}, "notes": ["The gradients are for atoms at rest. Vzz is the tensor's principal value of largest size. A coupling is the size of eQVzz/h, for the isotope's tabulated quadrupole moment Q (Stone, IAEA, INDC(NDS)-0833, 2021). A site's number counts its element's sites in the structure's order."], "values": {"sites": {"Ti": {"Vzz_1e21_V_per_m2": 0.18, "asymmetry": 0.0, "isotope": "49Ti", "quadrupole_coupling_size_MHz": 1.1, "highest_NQR_line_MHz": 0.235}, "V": {"Vzz_1e21_V_per_m2": -0.43, "asymmetry": 0.0, "Vzz_axis": "along c", "isotope": "51V", "quadrupole_coupling_size_MHz": 0.535, "highest_NQR_line_MHz": 0.115}, "C1": {"Vzz_1e21_V_per_m2": 0.25, "asymmetry": 0.0}, "C2": {"Vzz_1e21_V_per_m2": 0.45, "asymmetry": 0.0}, "P": {"Vzz_1e21_V_per_m2": -3.66, "asymmetry": 0.0}}}, "structure": {"cell": {"a": 3.117, "c": 11.174}, "sites": [["Ti", "2d", "1/3", "2/3", 0.1044], ["V", "2d", "1/3", "2/3", 0.4061], ["C", "1a", 0, 0, 0], ["C", "1b", 0, 0, 0.5], ["P", "2d", "1/3", "2/3", 0.7386]], "relaxed_in": "r²SCAN", "starting_structure": "a calculated one from the Open Quantum Materials Database"}, "ground_state": {"method": "r²SCAN", "program": "dft", "energy_above_hull_meV_per_atom": 0, "magnetic_order": "none"}, "notes_on_the_results": {"notes": ["By Löwdin's projections, V's d orbitals hold 3.91 electrons, and dxy + dx²−y² − (dxz + dyz)/2 − dz² is −0.01, with z along the axis of Vzz. These counts move charge from anions to cations, so they compare only between sites with like neighbours, and to about 0.03 electron. A positive imbalance makes Vzz more positive, but uneven p orbitals, which aren't counted, often outweigh it.", "At Ti, C1, C2 and P, a coarser mesh of k-points may change the gradient by up to a quarter, or by 0.04 × 10²¹ V/m² where it is small."]}, "run_times": {"this_property": ["r²SCAN single point with electric field gradients (8 atoms, 5,408 k-points): 15 s on 16 vCPUs (AMD EPYC).", "r²SCAN single point with electric field gradients (8 atoms, 2,178 k-points): 20 s on 4 vCPUs (AMD EPYC).", "r²SCAN single point (8 atoms, 1,215 k-points): 13 s on 4 vCPUs (AMD EPYC).", "Together these used 6.2 vCPU-minutes."]}}